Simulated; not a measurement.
{"formula": "RbTbO2", "space_group": "R-3m", "property": "band gap", "method": {"name": "HSE06, without phonons or spin–orbit coupling", "program": "our DFT code", "known_error": "In our tests on crystals other than halides to which it gave 4 to 6 eV, HSE06 missed 14 measured band gaps by 0.4 eV on average, nearly always too narrow, and 28 edges of absorption by as much, either way."}, "notes": ["Real 4f levels can lie within the gap, and absorb light below it.", "Coordinates of k are in the reciprocal axes of the conventional cell.", "The remaining notes are on the crystal's structure and ground state.", "Tb is calculated as trivalent, with its 4f electrons held in the core, so their moment and levels are left out. Its PAW file is pslibrary's, regenerated with an added f projector that was set by agreement with VASP."], "structure": {"cell": {"a": 3.502, "c": 19.548}, "sites": [["Rb", "3a", 0, 0, 0], ["Tb", "3b", 0, 0, 0.5], ["O", "6c", 0, 0, 0.2256]], "relaxed_in": "r²SCAN", "starting_structure": "a calculated one, made by putting other elements into a structure from the Materials Project or the Crystallography Open Database and relaxing it with the learned potential PET-OMat"}, "values": {"band_gap_eV": 5.04, "gap_type": "indirect", "valence_top_at": "Γ", "conduction_bottom_at": "zone-boundary point k = (0, 0.5, 1)", "least_direct_gap_eV": 5.21, "least_direct_gap_at": "zone-boundary point k = (0, 0.5, 1)"}, "ground_state": {"method": "r²SCAN", "program": "our DFT code", "energy_above_hull_meV_per_atom": 0, "band_gap_eV": 4.05, "magnetic_order_without_4f_moments": "none"}, "notes_on_the_results": {"notes": ["The remaining notes are on the crystal's structure and ground state.", "Tb's filled 4f level can really lie above the anions' bands, and narrow the gap greatly. Tb₂O₃'s measured optical gap is 3.8 eV (quoted by Gillen et al., arXiv:1208.0503), while in our test HSE06 gave 5.1 with Tb's 4f shell frozen."]}, "run_times": {"this_property": ["Our DFT code, HSE06 single point with band energies (4 atoms, 81 k-points, bands at 4 k-points): 20 s on 16 vCPUs (Intel Xeon)."]}}